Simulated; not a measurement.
{"formula": "Mo3Te2Se7Br10", "space_group": "P-1", "property": "spin–orbit splittings at the band edges", "method": {"name": "r²SCAN with spin–orbit coupling", "program": "dft", "known_error": "In our tests on 11 semiconductors with no atom heavier than tellurium, r²SCAN's split-off energies were typically 5% under the measured ones (in Carrier and Wei, arXiv:cond-mat/0403409), while its gaps are usually too narrow, and its spin splittings have had only one test against measurement (Sakano et al., arXiv:1205.3005)."}, "notes": ["The bands, and so the gap, were made self-consistent with spin–orbit coupling, with no atom moved.", "The crystal has an inversion, which with time reversal keeps every level twofold, so no band's spins are split.", "Coordinates of k are in the reciprocal axes of the conventional cell.", "The remaining notes are on the crystal's structure and ground state.", "The gap in r²SCAN+rVV10 is typically 20 to 30% too narrow, by our tests."], "values": {"r²SCAN_gap_without_the_coupling_eV": 1.75, "r²SCAN_gap_with_the_coupling_eV": 1.71, "valence_top_at": "zone-boundary point k = (0, 0, 0.5)", "conduction_bottom_at": "near k = (0.25, 0.42, 0.42)", "valence_spin_splitting_meV": 0, "valence_spin_splitting_coefficient_α_eV_Å": 0, "conduction_spin_splitting_meV": 0, "conduction_spin_splitting_coefficient_α_eV_Å": 0}, "structure": {"cell": {"a": 10.229, "b": 11.048, "c": 12.512, "alpha": 86.24, "beta": 85.34, "gamma": 75.78}, "sites": [["Mo", "2i", 0.1058, 0.0069, 0.1336], ["Mo", "2i", 0.1061, 0.0087, 0.352], ["Mo", "2i", 0.2974, 0.0947, 0.2231], ["Te", "2i", 0.3444, 0.3354, 0.2142], ["Te", "2i", 0.3675, 0.453, 0.633], ["Se", "2i", 0.0556, 0.2014, 0.2341], ["Se", "2i", 0.0908, 0.0462, 0.7408], ["Se", "2i", 0.118, 0.8116, 0.2551], ["Se", "2i", 0.2756, 0.1118, 0.0164], ["Se", "2i", 0.2752, 0.1176, 0.4329], ["Se", "2i", 0.3591, 0.9161, 0.096], ["Se", "2i", 0.3598, 0.9213, 0.3653], ["Br", "2i", 0.0859, 0.8514, 0.9818], ["Br", "2i", 0.0878, 0.8542, 0.5252], ["Br", "2i", 0.1133, 0.4935, 0.2071], ["Br", "2i", 0.1699, 0.5152, 0.5098], ["Br", "2i", 0.2599, 0.5889, 0.7908], ["Br", "2i", 0.2774, 0.2626, 0.7062], ["Br", "2i", 0.4072, 0.3766, 0.0201], ["Br", "2i", 0.4073, 0.6586, 0.2368], ["Br", "2i", 0.4438, 0.8919, 0.7886], ["Br", "2i", 0.4685, 0.6723, 0.5489]], "relaxed_in": "r²SCAN+rVV10", "starting_structure": "a measured one from the Crystallography Open Database"}, "ground_state": {"method": "r²SCAN+rVV10", "program": "dft", "energy_above_hull_meV_per_atom": 1, "magnetic_order": "none"}, "notes_on_the_results": {"notes": ["Without the coupling, neither edge is a threefold level that lies clear of the other bands, so no split-off energy is given."]}, "run_times": {"this_property": ["r²SCAN single point, 2 runs (44 atoms): 18 s (8 k-points) and 75 s (32 k-points) on 16 vCPUs (Intel Xeon).", "r²SCAN single point with band energies, 3 runs (44 atoms, 8 k-points): from 83 s (bands at 59 k-points) to 1.9 min (bands at 45 k-points) on 16 vCPUs (Intel Xeon), summing to 5.1 min.", "r²SCAN+SOC single point with band energies (44 atoms, 8 k-points, with a search for the band edges over many further k-points): 3.4 min on 16 vCPUs (Intel Xeon).", "Together these used 2.7 vCPU-hours."]}}